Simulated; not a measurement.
{"material": "amorphous SiO₂/largely crystalline HfO₂ with an oxide layer of Lu", "family": "dipole layers between amorphous silica and largely crystalline hafnia", "design": {"dopant": "Lu", "codopant": null, "share": 50}, "added_cations_1e14_per_cm2": {"Lu": 7.26}, "method": "Learned potentials made this structure. NEP89 quenched the two films, and PET-MAD relaxed them, and then, with every mass set to 25 u, melted the middle of the stack at 5000 K, held it at 3200 K for 4.5 ps, cooled it to 1400 K in 9 ps and then to 100 K, and relaxed it. r²SCAN at 500 eV (PAW, Γ point, dipole correction) then relaxed it for up to 12 steps, towards 0.12 eV/Å. Atoms tagged 0 stayed where the potentials put them, and those tagged 2 moved as one body. The undoped stacks' and crystalline oxides' values were calculated beforehand in the DFT code, with the same PAW files. A threshold shift is the vacuum step of a blank, which is the same stack with a layer of HfO₂, less this stack's.", "check_against_measurements": "This method missed its check: for six elements, differences between mean shifts were 0.32 V off, where 0.25 was allowed and predicting no change gives 0.44. That supports a large change's direction, and not its size. The other quantities are unchecked. No measured shift was compared for Lu.", "limits": "There is no silicon channel, gate metal or fixed charge, and the layer was put at the interface by hand. The potentials have no explicit long-range electrostatics. PET-MAD's energies favour large dipoles more than r²SCAN's do, so it probably exaggerates differences between layers. The slab's free faces can set its gap. The melt's height is fixed by an assumed volume for each oxide, which the added thickness mostly repeats.", "note": "This is one small glass. Its step scatters from glass to glass by 0.6 to 1.2 V, depending on the layer, so only the mean of many is a prediction. A state's shares are as the DFT code divides it among the atoms, and another division would give other shares.", "zero_of_the_shifts": "The blank only adds HfO₂ to HfO₂, which should shift nothing, yet its vacuum step lies 0.26 ± 0.05 V from that of the stack with no layer, for an unknown cause. So the zero of these shifts is unsure by about that much, and those from the blank were mostly more negative than the measured ones. This layer's mean shift is negative from the blank and positive from the stack with no layer, so the calculation doesn't show which way it moves a threshold.", "threshold_shift_of_all_cells_V": {"mean": -0.252, "standard_error": 0.076, "cells": 128, "mean_from_the_stack_with_no_layer": 0.013}, "r2SCAN": {"vacuum_step_hafnia_less_silica_eV": -1.961, "slab_gap_eV": 3.509, "highest_filled_state_shares": {"O": 0.85, "Si": 0.0, "Hf": 0.0, "Lu": 0.14}, "lowest_empty_state_shares": {"O": 0.4, "Si": 0.0, "Hf": 0.6, "Lu": 0.0}, "threshold_shift_V": 0.672, "largest_force_left_eV_per_angstrom": 0.113, "dopants": {"Lu": {"effective_coordination_number": 4.55, "oxygen_bond_angstrom": 2.16, "share_of_its_oxygens_on_Si": 0.64, "share_of_its_oxygens_on_Hf": 0.39}}, "Si_O_Si_bridges": 36, "oxygens_on_one_Si": 23, "O_O_bonds": 0}, "structure_from_the_learned_potentials": {"cell_angstrom": [10.5, 10.5, 29.0], "elements": "O O O Si O Si Si Si Si O O O Si O O Si O O Si O Si O O Si O Si O Si O Si O O O O O Si O O Si O Si O O O O O O Si O O O O O O O Si O Si Si Si Si O Si O O O O O Si O O O O Hf O Hf Hf O O O O O O O O O Hf Hf O O O Hf O Hf O O O O Hf O Hf O O O Hf O Hf Hf O O O O Hf Hf Hf O Hf Hf O Hf O O O Hf Hf Hf O O O Hf O Hf O O O O O O O O Hf O O O Lu Lu Lu Lu O O Lu O O O O Lu Lu O O O O Lu O O", "tags": "10100111100101111100001100001000111111010101001000010001111010110101010022122122122221112121112222212211211121221221111211112212122111212111122211111111111111111111", "positions_angstrom": [[2.44, 5.307, 10.409], [8.64, 5.703, 7.523], [2.161, 9.778, 9.122], [5.654, 4.928, 6.713], [6.681, 10.021, 8.822], [6.165, 1.11, 9.092], [1.07, 2.756, 13.87], [5.255, 9.599, 10.258], [1.487, 4.739, 9.223], [6.353, 4.644, 8.159], [8.553, 8.902, 7.404], [1.224, 2.584, 12.268], [1.719, 0.686, 8.504], [7.173, 6.757, 15.122], [5.225, 9.173, 11.747], [1.778, 6.47, 11.381], [7.275, 1.75, 10.025], [7.481, 7.152, 12.504], [2.967, 1.622, 5.935], [2.766, 3.223, 5.624], [8.082, 9.222, 8.902], [2.188, 3.916, 7.992], [7.864, 7.874, 9.682], [0.549, 2.459, 10.805], [8.873, 7.211, 5.376], [7.969, 4.474, 8.37], [9.904, 9.843, 5.364], [2.728, 4.519, 6.577], [5.867, 4.307, 15.654], [0.227, 0.651, 5.905], [0.451, 7.987, 6.745], [4.494, 1.259, 5.441], [9.591, 1.936, 11.102], [8.967, 10.271, 9.794], [8.271, 4.682, 9.9], [2.949, 8.404, 9.272], [1.442, 1.542, 9.825], [5.418, 2.461, 14.016], [8.563, 2.838, 5.982], [3.91, 0.881, 16.545], [8.208, 5.837, 5.952], [7.921, 0.315, 12.296], [2.876, 1.287, 7.529], [4.88, 0.658, 9.977], [8.455, 3.114, 7.596], [5.592, 3.574, 5.848], [0.144, 4.064, 14.353], [9.53, 8.482, 6.191], [0.432, 0.506, 7.52], [6.58, 5.996, 5.905], [1.726, 0.815, 5.242], [0.307, 1.613, 14.768], [4.114, 5.325, 6.839], [0.811, 6.047, 8.531], [7.326, 1.817, 5.566], [6.605, 6.453, 13.611], [5.028, 6.865, 13.947], [8.492, 8.274, 19.119], [5.033, 10.117, 16.488], [1.43, 6.865, 7.279], [8.415, 0.879, 10.901], [1.761, 5.754, 6.128], [6.494, 3.608, 14.276], [0.409, 3.836, 9.978], [8.563, 4.352, 5.296], [2.419, 6.394, 12.872], [5.712, 1.647, 7.68], [4.552, 8.578, 9.261], [5.797, 2.002, 6.109], [6.656, 4.846, 13.241], [2.737, 7.598, 7.91], [9.898, 2.016, 5.601], [8.334, 3.007, 21.944], [9.808, 10.006, 23.329], [4.28, 8.664, 16.73], [9.81, 3.006, 23.329], [1.971, 8.256, 22.226], [4.534, 8.213, 19.834], [0.604, 4.754, 23.696], [3.084, 6.506, 21.941], [1.638, 3.046, 18.048], [5.805, 6.508, 21.747], [8.663, 1.257, 23.757], [3.412, 4.756, 23.755], [8.332, 6.509, 21.945], [1.638, 4.752, 20.064], [5.59, 3.121, 19.642], [2.943, 8.215, 18.378], [0.603, 8.257, 23.699], [1.568, 6.505, 18.142], [5.804, 10.006, 21.748], [5.293, 10.147, 19.726], [6.053, 10.436, 17.831], [0.319, 6.47, 19.672], [0.557, 3.005, 21.741], [5.852, 1.256, 23.704], [3.086, 3.006, 21.94], [8.663, 8.258, 23.758], [4.558, 3.005, 23.331], [6.946, 3.017, 18.154], [7.221, 1.257, 22.233], [3.411, 1.257, 23.754], [4.095, 6.506, 18.114], [3.479, 10.1, 18.814], [7.223, 4.757, 22.231], [9.422, 2.889, 17.894], [5.55, 6.442, 19.614], [0.318, 9.988, 19.561], [0.555, 10.005, 21.742], [6.952, 4.783, 20.112], [0.555, 6.507, 21.742], [8.664, 4.759, 23.756], [8.118, 4.729, 18.208], [7.219, 8.258, 22.234], [1.973, 4.754, 22.226], [9.655, 1.203, 19.656], [2.907, 4.824, 18.315], [3.028, 1.493, 18.395], [9.007, 7.002, 18.204], [4.555, 10.006, 23.332], [1.706, 8.274, 20.082], [1.184, 9.564, 17.745], [4.36, 1.512, 19.932], [9.402, 2.95, 15.732], [1.972, 1.256, 22.225], [9.808, 6.507, 23.328], [7.082, 8.175, 19.917], [5.852, 4.755, 23.701], [6.585, 6.083, 17.895], [4.556, 6.505, 23.331], [5.807, 3.005, 21.747], [8.078, 1.217, 18.266], [3.217, 5.066, 16.22], [8.442, 1.167, 16.303], [3.41, 8.256, 23.753], [9.648, 4.789, 19.587], [0.603, 1.257, 23.696], [9.723, 8.25, 20.189], [0.636, 7.168, 15.465], [1.616, 1.221, 19.964], [0.259, 2.978, 19.543], [3.083, 10.006, 21.941], [8.332, 10.007, 21.945], [5.851, 8.256, 23.706], [0.838, 9.372, 15.447], [1.734, 5.534, 14.719], [7.804, 0.135, 14.421], [9.078, 7.143, 15.922], [0.202, 6.566, 11.372], [2.561, 7.837, 10.77], [3.72, 8.252, 12.992], [7.94, 2.86, 14.431], [4.363, 4.772, 19.861], [6.882, 1.175, 20.057], [8.802, 9.69, 18.411], [5.223, 6.338, 16.168], [4.153, 2.931, 15.609], [2.408, 9.239, 14.156], [9.224, 9.159, 15.108], [2.495, 3.243, 14.401], [4.193, 3.143, 17.968], [8.642, 6.449, 10.931], [5.933, 10.083, 15.179], [8.954, 4.892, 16.385]]}, "structure_after_r2SCAN": {"cell_angstrom": [10.5, 10.5, 29.0], "elements": "O O O Si O Si Si Si Si O O O Si O O Si O O Si O Si O O Si O Si O Si O Si O O O O O Si O O Si O Si O O O O O O Si O O O O O O O Si O Si Si Si Si O Si O O O O O Si O O O O Hf O Hf Hf O O O O O O O O O Hf Hf O O O Hf O Hf O O O O Hf O Hf O O O Hf O Hf Hf O O O O Hf Hf Hf O Hf Hf O Hf O O O Hf Hf Hf O O O Hf O Hf O O O O O O O O Hf O O O Lu Lu Lu Lu O O Lu O O O O Lu Lu O O O O Lu O O", "tags": "10100111100101111100001100001000111111010101001000010001111010110101010022122122122221112121112222212211211121221221111211112212122111212111122211111111111111111111", "positions_angstrom": [[2.623, 5.345, 10.292], [8.64, 5.703, 7.523], [2.112, 9.774, 9.148], [5.654, 4.928, 6.713], [6.681, 10.021, 8.822], [6.196, 1.174, 9.102], [1.64, 2.594, 13.782], [5.394, 9.6, 10.086], [1.549, 4.767, 9.223], [6.353, 4.644, 8.159], [8.553, 8.902, 7.404], [1.47, 2.488, 12.188], [1.719, 0.686, 8.504], [7.684, 6.647, 14.979], [5.526, 9.052, 11.526], [2.053, 6.482, 11.336], [7.362, 1.773, 9.989], [7.895, 7.234, 12.417], [2.967, 1.622, 5.935], [2.766, 3.223, 5.624], [8.082, 9.222, 8.902], [2.188, 3.916, 7.992], [7.906, 7.874, 9.676], [0.654, 2.487, 10.804], [8.873, 7.211, 5.376], [7.969, 4.474, 8.37], [9.904, 9.843, 5.364], [2.728, 4.519, 6.577], [6.457, 4.167, 15.437], [0.227, 0.651, 5.905], [0.451, 7.987, 6.745], [4.494, 1.259, 5.441], [9.699, 1.951, 11.084], [9.022, 10.302, 9.681], [8.328, 4.669, 9.887], [3.0, 8.456, 9.222], [1.49, 1.613, 9.763], [6.072, 2.345, 13.769], [8.563, 2.838, 5.982], [4.493, 0.68, 16.343], [8.208, 5.837, 5.952], [8.115, 0.232, 12.18], [2.876, 1.287, 7.529], [4.953, 0.679, 10.005], [8.455, 3.114, 7.596], [5.592, 3.574, 5.848], [0.805, 3.925, 14.36], [9.53, 8.482, 6.191], [0.432, 0.506, 7.52], [6.58, 5.996, 5.905], [1.726, 0.815, 5.242], [0.89, 1.45, 14.69], [4.114, 5.325, 6.839], [0.811, 6.047, 8.531], [7.326, 1.817, 5.566], [7.076, 6.41, 13.473], [5.49, 6.746, 13.83], [9.117, 8.102, 18.926], [5.581, 9.902, 16.293], [1.43, 6.865, 7.279], [8.534, 0.896, 10.815], [1.761, 5.754, 6.128], [7.099, 3.542, 14.033], [0.504, 3.926, 10.093], [8.563, 4.352, 5.296], [2.823, 6.341, 12.76], [5.712, 1.647, 7.68], [4.574, 8.699, 9.068], [5.797, 2.002, 6.109], [7.199, 4.824, 13.029], [2.737, 7.598, 7.91], [9.898, 2.016, 5.601], [8.961, 2.81, 21.731], [10.435, 9.809, 23.116], [4.832, 8.452, 16.542], [10.437, 2.809, 23.116], [2.598, 8.059, 22.013], [5.147, 8.017, 19.636], [1.231, 4.557, 23.483], [3.711, 6.309, 21.728], [2.244, 2.847, 17.858], [6.432, 6.311, 21.534], [9.29, 1.06, 23.544], [4.039, 4.559, 23.542], [8.959, 6.312, 21.732], [2.257, 4.566, 19.86], [6.193, 2.914, 19.427], [3.553, 8.02, 18.186], [1.23, 8.06, 23.486], [2.178, 6.305, 17.932], [6.431, 9.809, 21.535], [5.906, 9.945, 19.515], [6.628, 10.21, 17.609], [0.933, 6.292, 19.458], [1.184, 2.808, 21.528], [6.479, 1.059, 23.491], [3.713, 2.809, 21.728], [9.29, 8.061, 23.545], [5.185, 2.808, 23.118], [7.553, 2.836, 17.953], [7.848, 1.06, 22.02], [4.037, 1.06, 23.541], [4.692, 6.301, 17.954], [4.092, 9.9, 18.625], [7.85, 4.56, 22.018], [10.021, 2.703, 17.7], [6.162, 6.246, 19.418], [0.932, 9.82, 19.37], [1.182, 9.808, 21.529], [7.57, 4.59, 19.915], [1.182, 6.31, 21.529], [9.291, 4.562, 23.543], [8.718, 4.553, 18.032], [7.846, 8.06, 22.021], [2.6, 4.557, 22.013], [10.266, 1.02, 19.448], [3.525, 4.61, 18.133], [3.633, 1.285, 18.188], [9.639, 6.826, 18.026], [5.182, 9.809, 23.119], [2.319, 8.078, 19.877], [1.789, 9.431, 17.564], [4.973, 1.311, 19.723], [9.945, 2.816, 15.558], [2.599, 1.06, 22.012], [10.435, 6.31, 23.116], [7.708, 7.988, 19.721], [6.479, 4.558, 23.488], [7.198, 5.915, 17.715], [5.182, 6.308, 23.118], [6.434, 2.808, 21.534], [8.682, 1.036, 18.05], [3.815, 4.852, 16.048], [8.924, 1.045, 16.068], [4.037, 8.059, 23.54], [10.274, 4.601, 19.386], [1.23, 1.06, 23.484], [10.337, 8.078, 20.006], [1.208, 7.068, 15.324], [2.234, 1.028, 19.774], [0.867, 2.79, 19.337], [3.71, 9.809, 21.728], [8.959, 9.81, 21.732], [6.478, 8.059, 23.493], [1.358, 9.293, 15.276], [2.315, 5.436, 14.617], [8.29, -0.072, 14.248], [9.626, 6.99, 15.731], [0.48, 6.582, 11.409], [2.778, 7.869, 10.743], [4.162, 8.155, 12.864], [8.582, 2.888, 14.18], [4.982, 4.561, 19.671], [7.499, 0.974, 19.836], [9.4, 9.508, 18.196], [5.777, 6.158, 16.007], [4.779, 2.726, 15.368], [2.933, 9.253, 14.015], [9.746, 8.995, 14.925], [3.133, 3.007, 14.139], [4.806, 2.935, 17.759], [8.932, 6.45, 10.796], [6.429, 9.846, 14.959], [9.517, 4.754, 16.216]]}, "run_times": ["melt and quench of 2 cells with the learned potential PET-MAD, 64 runs (164 atoms): 2,737 to 4,659 s each on 4 vCPUs (AMD EPYC, Intel Xeon).", "r²SCAN relaxation, 128 runs (164 atoms): 130 to 1,307 s each on 16 vCPUs (AMD EPYC, Intel Xeon).", "HSE06 single point, 4 runs (164 atoms): 473 to 563 s each on 16 vCPUs (AMD EPYC)."]}